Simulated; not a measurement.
{"formula": "SrFe2O4", "space_group": "P2_1/m", "property": "magnetic ground state among collinear orders", "method": {"name": "r²SCAN+U (U = 2.5 eV on Fe)", "program": "dft", "known_error": "On oxides and halides with a U in our tests, it told rightly whether a magnet has a net moment or is an antiferromagnet in 158 of 184, missed measured ordered moments by 0.3 μB on average, and gave an order to 10 of 11 that really have none. Its competing phases and elements may have used any of our builds. Put on one zero, their energies agreed within 0.13 meV per atom in nine of ten, but about one magnetic run in fifty ended in another state."}, "notes": ["The moments are spins alone, and a site's is that within a sphere whose radius is about 0.4 of its atom's shortest bond.", "A label such as Fe1 counts that element's sites, in the structure's order.", "In our tests on oxides, the gap in r²SCAN with a U missed measured ones by 0.5 eV on average, and was about as often too wide as too narrow."], "caution": "Some of these results are doubtful; see the notes after them.", "structure": {"cell": {"a": 5.912, "b": 4.011, "c": 7.548, "beta": 101.4}, "sites": [["Sr", "2e", 0.2292, 0.25, 0.4235], ["Fe", "2e", 0.3448, 0.25, 0.8668], ["Fe", "2e", 0.8429, 0.25, 0.8906], ["O", "2e", 0.0403, 0.25, 0.6948], ["O", "2e", 0.1454, 0.25, 0.0741], ["O", "2e", 0.5568, 0.25, 0.6919], ["O", "2e", 0.6402, 0.25, 0.0734]], "relaxed_in": "r²SCAN+U (U = 2.5 eV on Fe)", "starting_structure": "a calculated one from the Open Quantum Materials Database"}, "values": {"magnetic_order": "antiferromagnetic", "kind_of_order_is_decided_in_this_method": true, "net_moment_μB_per_formula_unit": 0.0, "site_moments_μB": {"Fe1": [3.96, -3.96], "Fe2": [3.94, -3.94], "O1": [0.23, -0.23], "O2": [0.16, -0.16], "O3": [0.24, -0.24], "O4": [0.19, -0.19]}, "list_of_orders": [{"order": "the ground state's order (spins opposed in none of the Fe1–Fe2 pairs at 2.91 Å, half of the Fe2–Fe2 pairs at 3.00 Å, none of the Fe1–Fe2 pairs at 3.00 Å, all of the Fe1–Fe1 pairs at 4.05 Å, all of the Fe2–Fe2 pairs at 4.05 Å and all of the Fe1–Fe2 pairs at 7.36 Å)", "energy_meV_per_magnetic_atom": -83}, {"order": "spins opposed in none of the Fe1–Fe2 pairs at 2.91 Å, half of the Fe2–Fe2 pairs at 3.00 Å, none of the Fe1–Fe2 pairs at 3.00 Å, all of the Fe1–Fe1 pairs at 4.05 Å, all of the Fe2–Fe2 pairs at 4.05 Å and none of the Fe1–Fe2 pairs at 7.36 Å", "energy_meV_per_magnetic_atom": -83}, {"order": "spins opposed in none of the Fe1–Fe2 pairs at 2.91 Å, half of the Fe2–Fe2 pairs at 3.00 Å, all of the Fe1–Fe2 pairs at 3.00 Å, all of the Fe1–Fe1 pairs at 4.05 Å, all of the Fe2–Fe2 pairs at 4.05 Å and none of the Fe1–Fe2 pairs at 7.36 Å", "energy_meV_per_magnetic_atom": -80}, {"order": "parallel spins", "energy_meV_per_magnetic_atom": 0}]}, "ground_state": {"method": "r²SCAN+U", "program": "dft", "energy_above_hull_meV_per_atom": 20}, "notes_on_the_results": {"notes": ["By their coarse meshes of k-points, the list's energies can be several meV off.", "Another structure of this formula, a measured one (COD 1526519) in space group P2_1/c, lies 18 meV per atom below the crystal.", "Spins are parallel out to 2.91 Å, and opposed in half of the Fe2–Fe2 pairs at 3.00 Å and in none of the Fe1–Fe2 pairs at 3.01 Å. The pairs that O bridges at over 140° are Fe–O–Fe at 4.01 Å (155 to 165°), all opposed.", "This is the lowest state found from 27 collinear starts. The list's distances and energies, per Fe, are from rougher runs with fewer k-points, on the structure relaxed from parallel spins. With the two compared states relaxed and with the full k-points, this state lies 86 meV per Fe below parallel spins. The list leaves out further states, from −80 up."]}}